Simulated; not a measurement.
{"formula": "La2Ag3Al5", "space_group": "Ibam", "property": "optical response and colour of a metal", "method": {"name": "r²SCAN", "program": "dft", "known_error": "In our tests on 21 metals, its reflectance near 633 nm missed the measured one by 4 percentage points in the median, but by 19 to 28 in copper, TiN and AuAl₂, and in an earlier test by 38 in VN."}, "notes": ["The spectrum is that of independent particles, without local fields or spin–orbit coupling. The free electrons' damping isn't calculated, but taken as 0.1 eV. The transitions between bands are smeared by 0.1 eV, and their lifetimes, which would smooth peaks and dips, are left out.", "A reflectance is a flat surface's at normal incidence, and the colour is that of its mirror reflection in daylight. They and ε are means over polarisations. The film is free-standing and has that mean ε, and the sunlight is AM1.5G. The sphere is far smaller than the wavelength, and a value for a range is a mean over photon energy.", "r²SCAN puts the filled d bands of Ag too high, so any transitions from them begin too low, in a true metal by some tenths of an eV. r²SCAN misplaces the f levels of La, so the transitions from or to them are unreliable.", "The lowest plasmon is taken as the first energy at which ε₁ rises through zero with an ε₂ under 2, or under 5 if that zero is sharp. The strongest peak of energy loss can lie far higher. Over 8 eV ε₁ often grazes zero, so the plasmon can be many eV wide, and another zero could have counted. Its energy hasn't been tested against measurement."], "structure": {"cell": {"a": 10.88, "b": 12.514, "c": 6.23}, "sites": [["La", "8j", 0.241, 0.3712, 0], ["Ag", "4a", 0, 0, 0.25], ["Ag", "8j", 0.123, 0.6291, 0], ["Al", "4b", 0.5, 0, 0.25], ["Al", "8g", 0, 0.2398, 0.25], ["Al", "8j", 0.1422, 0.1169, 0]], "relaxed_in": "r²SCAN", "starting_structure": "a calculated one from the Alexandria database"}, "values": {"unscreened_plasma_energy_of_free_electrons_eV": 3.76, "least_unscreened_plasma_energy_over_polarisations_eV": 3.42, "polarisation_of_plasmon_and_onset": "along b", "lowest_plasmon_eV": 12.56, "interband_onset_eV": null, "reflectance_percent": {"450 nm": 52, "550 nm": 51, "633 nm": 51, "650 nm": 50}, "permittivity_at_633_nm": {"ε1": 1.2, "ε2": 18}, "interband_ε2": {"0.5 eV": 69, "0.75 eV": 39, "1 eV": 24, "1.25 eV": 17, "1.5 eV": 16, "2 eV": 18, "3 eV": 12, "5 eV": 7.3}, "colour_CIELAB": {"L*": 77, "a*": -1, "b*": 0, "C*": 1}, "sunlight_absorbed_by_an_opaque_piece_percent": 42, "daylight_through_a_10_nm_film_percent": 25, "width_of_hyperbolic_range_eV": 0.0, "absorption_of_a_small_sphere_in_water_um2_per_um3": {"400 to 700 nm": 17, "700 to 1350 nm": 7.4}, "mean_interband_ε2_from_800_to_2500_nm": 30}, "ground_state": {"method": "r²SCAN", "program": "dft", "energy_above_hull_meV_per_atom": 5, "magnetic_order": "none"}, "notes_on_the_results": {"notes": ["The free electrons' plasma energy is 3.76 eV (3.4 along a, 4.0 along b and 3.8 along c). The plasmon is given for light polarised along b, where the crystal conducts best. That polarisation's ε₁ first rises through zero at 1.61 eV, but with an ε₂ of 16 that is too damped to count as a plasmon. The lowest zero that is sharp, or has little loss, is the plasmon at 12.56 eV.", "For light polarised along b, the ε₂ of the transitions between bands is already over 1 at 0.3 eV, the lowest energy that is looked at, so no onset is given. A clear window, in which it stays under 1 just above the plasmon, is looked for only where the plasmon lies under 5 eV.", "At 633 nm, depending on the polarisation, it reflects 48% along a, 52% along b and 51% along c, a contrast of 4 points.", "The absorption of a small sphere of it in water has no strong, clear peak between 0.5 and 5 eV, but rises to 74 μm² per μm³ by 5 eV. The sphere's plasmon needs ε₁ near −3.5 and a small ε₂.", "From 2.05 eV to 2.91 eV, ε₁ is negative for one polarisation and positive for another, and that is the widest of several such stretches. But to count as hyperbolic it has to be larger in size than ε₂ in both, and no such range is 0.05 eV wide. Within that stretch it comes nearest at 2.20 eV, where ε is 1.5 + 15i along a, −1.7 + 18i along b and −1.5 + 18i along c."]}, "run_times": {"this_property": ["r²SCAN single point with independent-particle optics (20 atoms, 144 k-points, 264 bands, k·p interpolation between the k-points): 77 s on 16 vCPUs (AMD EPYC)."]}}